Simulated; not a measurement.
{"formula": "Sn2ICl3", "space_group": "C2/m", "property": "refractive index and optical absorption", "method": {"name": "r²SCAN+rVV10 by independent particles, moved to HSE06's gap, without excitons, local fields, phonons or spin–orbit coupling", "program": "dft", "known_error": "In our tests on 54 crystals with direct gaps over 1.2 eV, it missed the refractive index measured below the gap by 3% on average, while Abbe numbers were about a quarter too high, and absorption near the edge was often only half the measured."}, "notes": ["Local fields would lower the index and the absorption most for light polarised perpendicular to its chains. If p, d or f levels of I form a band edge, spin–orbit coupling mixes them, which can shrink the spread between polarisations.", "The onsets share the error of HSE06's gap. In our tests on 31 oxides and halides of Zn, Cd, Ga, In, Ge, Sn or Sb, HSE06's gap was nearly always narrower than the measured one, by 0.55 eV on average.", "Coordinates of k are in the reciprocal axes of the conventional cell.", "The remaining notes are on the crystal's structure and ground state.", "The gap of a halide in r²SCAN+rVV10 is typically 25 to 35% too narrow, by our tests."], "caution": "Some of these results are doubtful; see the notes after them.", "values": {"refractive_index_at_long_wavelengths": 2.19, "electronic_permittivity": 4.77, "refractive_index_at_589_nm": 2.3, "refractive_index_at_589_nm_by_polarisation": {"at 10° from a": 2.17, "at 37° from c": 2.36, "along b": 2.38}, "birefringence_at_long_wavelengths": 0.176, "birefringence_at_589_nm": 0.216, "abbe_number": 13, "onset_of_direct_absorption_at_1_per_μm_eV": 3.23, "onset_above_band_gap_eV": 0.12, "onset_of_direct_absorption_at_10_per_μm_eV": 3.91, "direct_absorption_at_589_nm_per_μm": 0, "efficiency_of_an_ideal_solar_cell_0.5_μm_thick_by_direct_absorption_percent": 2.4}, "structure": {"cell": {"a": 17.954, "b": 4.23, "c": 11.781, "beta": 117.15}, "sites": [["Sn", "4i", 0.1339, 0, 0.3958], ["Sn", "4i", 0.369, 0, 0.0903], ["I", "4i", 0.0856, 0, 0.7007], ["Cl", "4i", 0.2244, 0, 0.0913], ["Cl", "4i", 0.2818, 0, 0.4104], ["Cl", "4i", 0.4045, 0, 0.7728]], "relaxed_in": "r²SCAN+rVV10", "starting_structure": "a calculated one from the Alexandria database"}, "ground_state": {"method": "r²SCAN+rVV10", "program": "dft", "energy_above_hull_meV_per_atom": 61, "magnetic_order": "none"}, "notes_on_the_results": {"notes": ["Every transition is moved up by 0.52 eV, which makes the least direct gap 3.21 eV, as in HSE06. The band gap in HSE06 is 3.11 eV, and without phonons nothing is absorbed between the two.", "The transition across r²SCAN+rVV10's least direct gap, at the zone-boundary point k = (1, 0, 0), is allowed: its Kane energy 2|p|²/m is 1.28 eV, as a mean over polarisations. That is summed over the 2 transitions within about 0.03 eV of the lowest.", "Some polarisation reaches 1 per μm at 3.21 eV, and at 3.69 eV all of them do, a spread of 0.49 eV. The first polarisation lies at 4° from c and the last perpendicular to the bc plane, 87° apart.", "Up to 10 eV, the mean ε₂, smoothed by 0.1 eV, has a peak of 10 at 5.7 eV.", "Sunlight (AM1.5G) offers 1.3 mA/cm² above the band gap of 3.11 eV, of which a film 500 nm thick on a mirror, with no reflection at its front, absorbs 0.9 by direct transitions. With only the radiative loss of a perfect absorber with that gap, a film's efficiency would be 2.4%.", "Spin–orbit coupling, which is left out, narrows the least direct gap by 0.16 eV, and may move the onsets by as much.", "The remaining notes are on the crystal's structure and ground state.", "The crystal's relaxation moved far from the starting structure."]}, "run_times": {"this_property": ["HSE06 single point with band energies (12 atoms, 36 k-points, bands at 5 k-points): 39 s on 16 vCPUs (Intel Xeon).", "r²SCAN+rVV10 single point with independent-particle optics (12 atoms, 54 k-points, 135 bands, k·p interpolation between the k-points): 1.9 min on 4 vCPUs (Intel Xeon).", "r²SCAN+rVV10 single point with independent-particle optics (12 atoms, 54 k-points, 1 k-point for the optics, 29 empty bands): 71 s on 4 vCPUs (Intel Xeon).", "Together these used 23 vCPU-minutes."]}}